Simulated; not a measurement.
{"formula": "ZnGeF4", "space_group": "C2/c", "property": "electric field gradients and quadrupole couplings", "method": {"name": "r²SCAN+rVV10", "program": "dft", "known_error": "In our tests on 74 crystals, 83 quadrupole couplings of various elements lay typically 10% from the measured ones, and within 25% four times in five, though small ones can be far off."}, "notes": ["The gradients are for atoms at rest. Vzz is the tensor's principal value of largest size. A coupling is the size of eQVzz/h, for the isotope's tabulated quadrupole moment Q (Stone, IAEA, INDC(NDS)-0833, 2021). A site's number counts its element's sites in the structure's order.", "The remaining notes are on the crystal's structure and ground state.", "The gap of a halide in r²SCAN+rVV10 is typically 25 to 35% too narrow, by our tests."], "caution": "Some of these results are doubtful; see the notes after them.", "values": {"sites": {"Zn": {"Vzz_1e21_V_per_m2": -5.31, "asymmetry": 0.59, "Vzz_axis": "at 36° to its shortest bond (to F)", "isotope": "67Zn", "quadrupole_coupling_size_MHz": 15.7, "highest_NQR_line_MHz": 4.43}, "Ge": {"Vzz_1e21_V_per_m2": -9.47, "asymmetry": 0.9, "isotope": "73Ge", "quadrupole_coupling_size_MHz": 44.9, "highest_NQR_line_MHz": 6.96}, "F1": {"Vzz_1e21_V_per_m2": 10.5, "asymmetry": 0.83}, "F2": {"Vzz_1e21_V_per_m2": 11.1, "asymmetry": 0.15}}}, "structure": {"cell": {"a": 6.722, "b": 13.923, "c": 4.52, "beta": 129.4}, "sites": [["Zn", "4e", 0, 0.1885, 0.25], ["Ge", "4e", 0, 0.5921, 0.25], ["F", "8f", 0.1464, 0.3041, 0.6452], ["F", "8f", 0.181, 0.1085, 0.6918]], "relaxed_in": "r²SCAN+rVV10", "starting_structure": "a calculated one from the Alexandria database"}, "ground_state": {"method": "r²SCAN+rVV10", "program": "dft", "energy_above_hull_meV_per_atom": 136, "magnetic_order": "none"}, "notes_on_the_results": {"notes": ["Where the asymmetry is near 1, Vzz's sign and axis say little."]}, "run_times": {"this_property": ["r²SCAN+rVV10 single point with electric field gradients (12 atoms, 240 k-points): 8 s on 16 vCPUs (Intel Xeon)."]}}